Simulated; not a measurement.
{"material": "A free film of wurtzite (P6₃mc) AlN with (10-10) faces, 6 layers of cations thick, in a 2×1 cell, at its crystal's own lattice, with 3 × (H2O taken up) on each face of the cell", "series": ["A free film of a compound in the phase wurtzite (P6₃mc) with (10-10) faces, 6 layers of cations thick, in a 2×1 cell, at its crystal's own lattice, with 3 × (H2O taken up) on each face of the cell. What changes is the compound.", "A free film of wurtzite (P6₃mc) AlN with (10-10) faces, 6 layers of cations thick, in a 2×1 cell, at its crystal's own lattice, with n × (H2O taken up) on each face of the cell. What changes is the number n.", "A free film of wurtzite (P6₃mc) AlN with (10-10) faces, 6 layers of cations thick, in a 2×1 cell, at its crystal's own lattice, with both faces ended alike. What changes is the ending."], "method": "Plane-wave PAW DFT in VASP 6.6.1, with static nuclei and a 600 eV cutoff, on a neutral periodic film of Al24N24H12O6 with 14 Å of vacuum and a dipole correction. It was cut from the crystal's r²SCAN+rVV10 structure (indexed on a cell of 3.102, 3.102 and 4.970 Å at 90.0°, 90.0° and 120.0°), with a face of 6.203 × 4.970 Å at 90.0°. Energies are on a 2×2 k-mesh that is shifted off Γ. Levels are on a 2×4 one with Γ, which can miss a band's edge, and so are HSE06's energies, as differences from r²SCAN+rVV10's. One-shot HSE06 is HSE06's energy and levels on r²SCAN+rVV10's orbitals, without self-consistency. There is no vibrational energy, substrate or electrode. The learned potential PET-MAD, with an electrostatic term of ours, relaxed 1062 arrangements of a face on 2 cuts of the crystal, with the inside held, and then 64 whole films. It also relaxed 3 starts made from the forms that like films take at another thickness or strain, in a smaller cell or in a like compound. With steps from PET-MAD, r²SCAN+rVV10 relaxed 8 structures, and this is the lowest that keeps the phase. The others ended +0.05, +0.54, +0.61, +0.67, +1.00, +1.01 and +1.05 eV from it. No larger cell was searched, and no other phase unless this film or a like one fell into it. Its cations were cut only as they can be in the face's smallest cell. Every atom was free, with no symmetry. The other functionals' values are single points on that structure and on its crystal's. By our own marks, a film keeps its phase if at most a twentieth of its middle layers' bonds break, as few are new, and as vectors they lie within 0.28 Å of the crystal's on average. A bond that moves by over 1.2 Å counts as broken.", "known_errors": ["r²SCAN+rVV10's adsorption energies of water, with no vibrations, against 10 heats measured on oxides' powders: 39% off on average (our mark is 25%), and 10 are too large in size; the changes between them are 59% off (mark 50%), and 26 of 33 go the right way. This missed our marks.", "r²SCAN+rVV10's adsorption energies of water and ammonia, with no vibrations, against 6 from thermal desorption off single faces of TiO2 and MgO: 24% off on average (our mark is 25%), and 5 are too large in size; the changes between them are 40% off (mark 50%), and 6 of 6 go the right way. This met our marks.", "r²SCAN+rVV10's surface energies with water, against 7 measured on powders: 62% off on average (our mark is 25%), and 0 are too large in size; the changes between them are 92% off (mark 50%), and 13 of 17 go the right way. This missed our marks.", "The crystals' ionisation energies in HSE06, one-shot or self-consistent, against 9 from photoemission on oxides and GaN: 7% off on average (our mark is 10%), and 3 are too large in size; the changes between them are 71% off (mark 50%), and 24 of 27 go the right way. This missed our marks.", "A search with twice the effort, from another seed, found a lower form, by over 0.02 J/m², in 3 of 34 films with an ending or moved ions that keep their phase. The largest gain was 0.09 J/m², or 8% of their mean surface energy.", "The records give the forms so found, but a film with no such start may have missed as much.", "With hydrogen on the faces, the levels depend on which of several nearly tied arrangements is lowest. In 33 of our first 94 watered films with several forms, those within 0.1 eV of each other differed by over 0.5 eV in the vacuum's step, and by up to 1.9 eV, or 30% of an ionisation energy.", "In PBEsol, Quantum ESPRESSO's energies for each area differ from VASP's by 1.1% on average, in 82 of our bare films.", "On average over the 39 of our bare AlN films that had both, one-shot HSE06 differs from self-consistent HSE06 by 0.2% in the energy for each area, +0.12 eV (+1.9%) in the ionisation energy and +0.01 eV (+0.3%) in the gap."], "doubts": ["Some of these results are doubtful; see the notes after them."], "thickness_at_the_crystal's_density_nm": 1.61, "r²SCAN+rVV10_phase": "Of the 48 bonds that its middle has as cut, it has broken 0, and it has made 0 new. As vectors they lie 0.00 Å from the crystal's. The coordination there is 4.0. So it keeps its phase.", "energies": {"about": "The film's energy over that of its crystal and the gases, for the area of its two faces, so it's their mean. The cell takes up 6 H2O, as free molecules at 0 K.", "surface_energy_J_per_m2": {"r²SCAN+rVV10": -1.847, "r²SCAN": -1.866, "PBEsol": -1.706, "LDA": -2.123, "one-shot HSE06": -1.585}, "the_compound's_usual_phase": "wurtzite (P6₃mc)", "the_film's_energy_over_that_phase's_crystal_and_the_gases_meV_per_cation": {"r²SCAN+rVV10": -296.2, "r²SCAN": -299.3, "PBEsol": -273.5, "LDA": -340.4, "one-shot HSE06": -254.1}, "coverage": "9.73 × (H2O taken up) per nm²", "energy_of_the_change_from_the_bare_film_eV": {"for": "each (H2O taken up)", "r²SCAN+rVV10": -2.88, "r²SCAN": -2.767, "PBEsol": -2.604, "LDA": -2.942, "one-shot HSE06": -2.533, "methods_agree_on_the_sign": "yes"}}, "r²SCAN+rVV10_stress": {"about": "The film's stress beyond its crystal's, as the mean of its two faces. It's positive where a face would shrink, and x is along the cell's first axis.", "surface_stress_N_per_m": {"xx": 1.49, "yy": -1.07, "xy": 0.0}}, "r²SCAN+rVV10_polarisation": {"cations'_mean_shift_against_the_anions_along_x_y_and_the_normal_A": {"in_the_crystal": [0.0, 0.588, 0.0], "in_the_film's_middle": [0.0, 0.587, 0.0]}, "about_that_shift": "The film's is the crystal's, plus the mean change in each middle cation's offset from the centre of the 5 anions that are its nearest in the unstrained crystal.", "that_shift_in_the_middle_along_the_crystal's_as_percent_of_it": 100}, "levels_eV": {"the_top's_vacuum_over_the_bottom's": {"r²SCAN+rVV10": 0.0, "r²SCAN": 0.0, "PBEsol": 0.0, "LDA": 0.0}, "about_the_edges": "Against the vacuum beside each face. The film's own edges are its last filled and first empty levels, wherever in the film they lie. The crystal's edges are those of the bulk, placed by the mean potential at the middle layers' cations, so they leave out surface states and confinement.", "the_film's_own_edges": {"r²SCAN+rVV10": {"top": {"ionisation_energy": 5.19, "electron_affinity": 0.64}, "bottom": {"ionisation_energy": 5.19, "electron_affinity": 0.64}, "gap": 4.55}, "one-shot HSE06": {"top": {"ionisation_energy": 5.76, "electron_affinity": 0.67}, "bottom": {"ionisation_energy": 5.76, "electron_affinity": 0.67}, "gap": 5.09}}, "the_crystal's_edges": {"r²SCAN+rVV10": {"top": {"ionisation_energy": 5.15, "electron_affinity": 0.23}, "bottom": {"ionisation_energy": 5.15, "electron_affinity": 0.23}, "gap": 4.92}, "one-shot HSE06": {"top": {"ionisation_energy": 5.71, "electron_affinity": 0.12}, "bottom": {"ionisation_energy": 5.71, "electron_affinity": 0.12}, "gap": 5.6}}, "change_in_the_crystal's_ionisation_energy_from_the_bare_film_as_the_faces'_mean": {"r²SCAN+rVV10": -1.1, "one-shot HSE06": -1.1, "methods_agree_on_the_sign": "yes"}}, "r²SCAN+rVV10_structure": {"about": "Coordinations are Hoppe's effective ones, with their weighted bond lengths. An anion's charge is Bader's, with its hydrogens'. A face's anions are those down to 1.2 Å under its outer layer of cations.", "space_group_within_0.05_A": "P1", "its_cut_leaves_two_like_faces": true, "the_crystal": {"coordination": 4.0, "bond_A": 1.888, "bader_charge_e": 2.42, "anions": ["4 N on 4 cations at 1.89 Å, -2.42 e"]}, "layers_of_cations_from_the_top": {"coordination": [3.9, 4.0, 4.0, 4.0, 4.0, 3.9], "bond_A": [1.837, 1.888, 1.888, 1.888, 1.888, 1.838], "bader_charge_e": [2.44, 2.42, 2.42, 2.42, 2.42, 2.44]}, "each_face's_anions_and_any_foreign_ones_inside": {"top": ["2 N on 4 cations at 1.88 Å, -2.41 e", "1 NH2 on 2 cations at 1.92 Å, -0.82 e", "1 NH3 on 0 cations, +0.07 e", "2 O on 2 cations at 1.75 Å, -1.64 e", "1 OH on 2 cations at 1.81 Å, -0.93 e"], "bottom": ["2 N on 4 cations at 1.88 Å, -2.41 e", "1 NH2 on 2 cations at 1.92 Å, -0.82 e", "1 NH3 on 0 cations, +0.07 e", "2 O on 2 cations at 1.75 Å, -1.64 e", "1 OH on 2 cations at 1.81 Å, -0.93 e"]}, "cell_A": [[6.203, 0.0, 0.0], [0.0, 4.97, 0.0], [0.0, 0.0, 35.3]], "fractional_positions": {"H": "0.4985 0.3996 0.8013; 0.6316 0.6537 0.7806; 0.3681 0.6549 0.7803; 0.4999 0.4366 0.7379; 0.8686 0.4582 0.7283; 0.1312 0.4581 0.7283; 0.6177 0.9581 0.2717; 0.8803 0.9575 0.2717; 0.2486 0.9362 0.2622; 0.1160 0.1567 0.2201; 0.3793 0.1512 0.2190; 0.2414 0.8994 0.1987", "N": "0.4995 0.5320 0.7796; 0.9999 0.3801 0.7148; 0.9998 0.8843 0.6651; 0.4998 0.8796 0.6647; 0.2498 0.3823 0.6395; 0.7498 0.3823 0.6395; 0.2495 0.8826 0.5889; 0.7497 0.8826 0.5889; 0.4996 0.3824 0.5634; 0.9996 0.3825 0.5634; 0.4994 0.8824 0.5127; 0.9995 0.8825 0.5127; 0.7495 0.3824 0.4873; 0.2495 0.3824 0.4873; 0.7493 0.8824 0.4366; 0.2493 0.8823 0.4366; 0.4994 0.3824 0.4111; 0.9992 0.3824 0.4111; 0.4991 0.8820 0.3605; 0.9992 0.8820 0.3605; 0.2491 0.3793 0.3353; 0.7491 0.3840 0.3349; 0.7489 0.8797 0.2852; 0.2463 0.0317 0.2204", "O": "0.2515 0.9093 0.7362; 0.7483 0.9092 0.7362; 0.4999 0.3563 0.7104; 0.2493 0.8560 0.2897; 0.4974 0.4084 0.2638; 0.0006 0.4093 0.2638", "Al": "0.9999 0.9921 0.7173; 0.4999 0.9905 0.7160; 0.4998 0.5039 0.6640; 0.9998 0.5073 0.6638; 0.2493 0.0002 0.6399; 0.7503 0.0002 0.6399; 0.2497 0.5010 0.5887; 0.7496 0.5010 0.5887; 0.4996 0.0006 0.5635; 0.9996 0.0007 0.5635; 0.4995 0.5007 0.5126; 0.9995 0.5008 0.5126; 0.7494 0.0008 0.4874; 0.2495 0.0007 0.4874; 0.7493 0.5005 0.4365; 0.2493 0.5004 0.4365; 0.4992 0.0008 0.4113; 0.9993 0.0008 0.4113; 0.4996 0.4999 0.3601; 0.9986 0.5000 0.3601; 0.7491 0.0070 0.3363; 0.2492 0.0036 0.3360; 0.2492 0.4901 0.2841; 0.7489 0.4917 0.2828"}}, "notes_on_the_results": {"doubts": ["It lies on another cut of the crystal than the one that breaks the fewest bonds, on which it ended higher or left its phase. Its cut leaves part of a rumpled layer on each face, so each of its layers here joins parts of two. Like films may lie on either cut, and a difference between them can be mainly due to that.", "The bare film that its change counts from lies on another cut of the crystal, so that change includes rearranging the film from one cut to the other.", "Some of its molecules are on no cation, and can turn at little cost, so its levels and the vacuum's step are those of just one of many nearly tied arrangements."]}, "run_times": ["a crystal's r²SCAN+rVV10 relaxation in VASP, with steps from PET-MAD (4 atoms): 162 s on 8 vCPUs (AMD EPYC).", "a search of the faces with the learned potential PET-MAD, 7 runs (24 to 66 atoms): 114 to 823 s each on 16 vCPUs (AMD EPYC, Intel Xeon).", "a film's r²SCAN+rVV10 relaxation in VASP, with steps from PET-MAD (24 atoms): 207 s on 16 vCPUs (AMD EPYC).", "a film's r²SCAN+rVV10 relaxation in VASP, with steps from PET-MAD, 9 runs (66 atoms): 460 to 3,879 s each on 32 vCPUs (AMD EPYC, Intel Xeon).", "relaxations with the learned potential PET-MAD, 5 runs (24 to 66 atoms): 24 to 69 s each on 8 vCPUs (AMD EPYC, Intel Xeon).", "a film's single points in VASP, in r²SCAN+rVV10, r²SCAN, PBEsol and the LDA, with Bader's charges by critic2 (66 atoms): 531 s on 32 vCPUs (Intel Xeon).", "a film's one-shot HSE06 single point in VASP, after one in r²SCAN+rVV10, 2 runs (24 to 66 atoms): 206 to 560 s each on 16 vCPUs (AMD EPYC, Intel Xeon).", "a crystal's single points in VASP, in r²SCAN+rVV10, r²SCAN, PBEsol and the LDA, with Bader's charges by critic2, 3 runs (4 to 8 atoms): 93 to 229 s each on 8 vCPUs (AMD EPYC).", "a crystal's one-shot HSE06 single point in VASP, after one in r²SCAN+rVV10, 3 runs (4 to 8 atoms): 56 to 110 s each on 8 vCPUs (AMD EPYC).", "a film's single points in VASP, in r²SCAN+rVV10, r²SCAN, PBEsol and the LDA, with Bader's charges by critic2 (24 atoms): 264 s on 16 vCPUs (AMD EPYC).", "a film's HSE06 single point in VASP, after one in r²SCAN+rVV10 (24 atoms): 991 s on 32 vCPUs (AMD EPYC).", "a crystal's HSE06 single point in VASP, after one in r²SCAN+rVV10 (4 atoms): 214 s on 16 vCPUs (AMD EPYC).", "a molecule's r²SCAN+rVV10 relaxation in VASP, and its single points in the other functionals (3 atoms): 457 s on 16 vCPUs (AMD EPYC)."]}